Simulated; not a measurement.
{"formula": "Nb2O2(Se2O5)(SeO3)2", "space_group": "Pc", "property": "point defect", "of": {"defect": "Hf on Nb's site", "site": ["Nb", "2a", 0.3496, 0.4932, 0.8893]}, "method": {"name": "HSE06 supercell at one k-point, with the atoms held where r²SCAN left them after a search in PBEsol, and corrected for its size", "program": "VASP 6.6.1, with our DFT code for the band gap and the permittivities, and pydefect 0.10.1 for the correction", "known_error": "Only two deep acceptors' levels were checked, which were 0.06 and 0.13 eV deeper than measured; it binds localised holes less deeply than our study in r²SCAN, by up to 2 eV in the widest gaps."}, "notes": ["Charges from +1 to −1 were calculated, in a supercell of 76 atoms whose images lie 10.1 Å apart. There, at one mean-value k-point, away from Γ, VASP relaxed eleven defect structures with PBEsol, and then, with r²SCAN, the best at each charge that the defect held. A relaxation stops, often at its first step in the second functional, once it is predicted to gain under 4 meV more in the first or 8 meV in the second, and that gain is counted. One that runs out of steps may have up to 50 meV left. The size correction (after Kumagai and Oba) uses a static permittivity of 12.0 to 19.3 by axis. Of two sites it is on the one that is lowest at a charge of −1, by 0.08 eV in PBEsol. Its other charges were started only there, and on another site its levels may differ.", "Where Hf has a partly filled d or f shell, its levels are less sure, since its structures and spins come from semilocal functionals, and a hybrid too can misplace such a shell.", "This Hf has no valence electron left to give once the defect's charge is −1, so at +1 the further holes are on the host's atoms. Only the nearest neighbours are listed, so longer bonds may be left out.", "In such a compound of Nb, HSE06's gap may be too wide as well as too narrow, and the levels' depths err with it.", "The remaining notes are on the crystal's structure and ground state.", "The gap in r²SCAN is typically 20 to 30% too narrow, by our tests."], "caution": "Some of these results are doubtful; see the notes after them.", "structure": {"cell": {"a": 11.461, "b": 6.724, "c": 7.59, "beta": 108.95}, "sites": [["Nb", "2a", 0, 0.0043, 0], ["Nb", "2a", 0.3496, 0.4932, 0.8893], ["Se", "2a", 0.0126, 0.4442, 0.7393], ["Se", "2a", 0.336, 0.0567, 0.1524], ["Se", "2a", 0.6613, 0.4824, 0.4333], ["Se", "2a", 0.6739, 0.0709, 0.7794], ["O", "2a", 0.0034, 0.0781, 0.2282], ["O", "2a", 0.011, 0.2871, 0.5592], ["O", "2a", 0.168, 0.4784, 0.8323], ["O", "2a", 0.1828, 0.0144, 0.0538], ["O", "2a", 0.3327, 0.2156, 0.3279], ["O", "2a", 0.3552, 0.4212, 0.6647], ["O", "2a", 0.3595, 0.2133, 0.9899], ["O", "2a", 0.5305, 0.4727, 0.5034], ["O", "2a", 0.5879, 0.0995, 0.3288], ["O", "2a", 0.6775, 0.246, 0.964], ["O", "2a", 0.7669, 0.4157, 0.626], ["O", "2a", 0.8205, 0.0212, 0.3891], ["O", "2a", 0.9921, 0.287, 0.9028]], "relaxed_in": "r²SCAN", "starting_structure": "a calculated one from the Materials Project"}, "values": {"host_band_gap_eV": 3.71, "stable_charges": null, "transition_levels": [{"charges": "+1/-1", "above_valence_band_eV": null, "below_conduction_band_eV": null}]}, "ground_state": {"method": "r²SCAN", "program": "our DFT code", "energy_above_hull_meV_per_atom": 0, "magnetic_order": "none"}, "notes_on_the_results": {"notes": ["VASP then ran HSE06 on three of the defect's structures and on the perfect cell, with the atoms held. Those are the states that were stable in r²SCAN or might become so, with any other spin that lay lowest in PBEsol but that neither of the two could hold, and the hybrid hasn't tested any other charge. The valence-band top is the perfect cell's highest level, moved by r²SCAN's step from its k-point to the true top, and the gap of 3.7 eV is HSE06's by our DFT code.", "As the Fermi level rises through the gap, the defect's charge seems to go from +1 to −1. (+1/−1) isn't settled: at a charge of 0, the study in r²SCAN, with self-interaction taken out, traps its hole, and the hybrid binds it less than that study does, and by under 0.6 eV if at all, on a structure from that study. Whatever that state's energy, the charges +1 and −1 cross 0.48 eV above the valence-band top and 3.23 eV below the conduction-band bottom, so the acceptor level is at least that deep. The charge of +1 may not be stable at all, since the state at a charge of 0 may lie lower.", "Counting from the valence-band top, the study from r²SCAN's energies, in the same gap, has (+1/0) unsettled at 0.06 eV; (0/−1) at 0.78 eV. That study's energy at a charge of 0 isn't plain r²SCAN's, whose self-interaction tends to spread a carrier. The trapped hole's energy is taken from its orbital, as calculated in the same structure without that carrier.", "At a charge of −1, it has 6 O at 1.98 to 2.09 Å, where Nb had 6 O at 1.79 to 2.15 Å. At a charge of +1, it has 6 O at 1.96 to 2.13 Å, where Nb had 6 O at 1.79 to 2.15 Å, and lies 0.3 Å off the site, and one O atom has moved 2.3 Å off its site, and two O have formed a bond of 1.49 Å.", "At a charge of −1, HSE06 leaves a force of 0.8 eV/Å, net of any in the perfect cell, on an atom, so that state might gain up to some tenths of an eV by relaxing. With self-interaction taken out, the study in r²SCAN traps a hole 0.78 eV from the valence-band top, at a charge of 0. Methods can differ by half an eV or more on such a carrier, even on one structure.", "These further numbers aren't settled. A state at a charge of 0 isn't counted, since a carrier is bound less than in r²SCAN with its self-interaction taken out. If it is counted, then by HSE06's own states, at +1, 0 and −1, the metastable (0/−1) lies 0.45 eV above the valence-band top."]}, "run_times": {"this_property": ["Our DFT code, r²SCAN single point (38 atoms, 18 k-points): 18 s on 4 vCPUs (AMD EPYC).", "Our DFT code, HSE06 single point with band energies (38 atoms, 18 k-points, bands at 1 k-point): 8.9 min on 16 vCPUs (Intel Xeon).", "Our DFT code, r²SCAN single point with band energies (38 atoms, 36 k-points, bands at 4 k-points): 10 s on 16 vCPUs (AMD EPYC).", "Our DFT code, r²SCAN DFPT Γ-point phonons, permittivity and Born charges with their ground state (38 atoms, 24 k-points, further k-points of its own for the field's response): 11 s on one H100 GPU.", "pydefect, finite-size charge corrections, 19 runs: 2 to 4 s each on 4 vCPUs, summing to 46 s.", "Its runs, timed or not, include those on the perfect crystal, and the semilocal search for the defect's structures."]}}